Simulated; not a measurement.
{"formula": "CsCeTe2", "space_group": "P6_3/mmc", "property": "band gap", "method": {"name": "HSE06, without phonons or spin–orbit coupling", "program": "dft", "known_error": "We have no test on such magnets, and in our tests on 44 magnetic insulators of 3d metals HSE06 missed the measured gap by 0.7 eV on average."}, "notes": ["Whether the gap is direct is judged in the zone of the magnetic cell, which is twice as large as the crystal's primitive cell and folds its bands.", "Spin–orbit coupling, which is left out, splits a partly filled f shell, and may change this gap markedly.", "The remaining notes are on the crystal's structure and ground state.", "Two compounds that might be among its lowest competing phases, Cs₃Ce₁₁Te₁₈ (structure by analogy, space group C2/m, with 32 atoms in its primitive cell) and CsCe₃Te₅ (structure by analogy, space group Pnma, with 36 atoms in its primitive cell), went uncalculated, so the energy above the hull may be too low.", "r²SCAN leaves the 4f electron of trivalent Ce at the Fermi level, which can make an insulator a metal. A partly filled 4f shell has several states in r²SCAN, and a calculation can end in one that is up to 0.1 eV per atom above the lowest.", "r²SCAN+rVV10 can choose the wrong magnetic order, or give one to a crystal that really has none."], "structure": {"cell": {"a": 4.682, "c": 17.692}, "sites": [["Cs", "2c", "1/3", "2/3", 0.25], ["Ce", "2a", 0, 0, 0], ["Te", "4f", "1/3", "2/3", 0.5986]], "relaxed_in": "r²SCAN+rVV10", "starting_structure": "a calculated one from the Alexandria database"}, "values": {"band_gap_eV": 2.28, "gap_type": "direct", "least_direct_gap_eV": 2.28, "band_gap_with_spin_orbit_eV": null}, "ground_state": {"method": "r²SCAN+rVV10", "program": "dft", "energy_above_hull_meV_per_atom": 0, "band_gap_eV": 1.01, "band_gap_with_spin_orbit_eV": 0.93, "magnetic_order": "antiferromagnetic"}, "notes_on_the_results": {"notes": ["HSE06 with spin–orbit coupling isn't set up here for magnets. The change that the coupling makes in r²SCAN+rVV10 would leave a gap of 2.20 eV, but what it does to this partly filled shell there needn't hold in HSE06."]}, "run_times": {"this_property": ["HSE06 single point with band energies (16 atoms, 18 k-points, bands at 6 k-points, spin-polarised): 24 min on 32 vCPUs (Intel Xeon)."]}}